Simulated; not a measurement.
{"formula": "MgGa2GeN4", "space_group": "I-42m", "property": "point defect", "of": {"defect": "C on N's site"}, "method": {"name": "DD-RSH-CAM supercell at one k-point, with the atoms held where r²SCAN left them after a search in PBEsol, and corrected for its size", "program": "VASP 6.6.1, with our DFT code for the band gap and the permittivities, and pydefect 0.10.1 for the correction", "known_error": "Four deep acceptors' levels were 0.4 to 1.2 eV deeper than measured."}, "notes": ["Charges from +1 to −1 were calculated, in a supercell of 80 atoms whose images lie 9.9 Å apart. There, at one mean-value k-point, away from Γ, VASP relaxed nine defect structures with PBEsol, and then, with r²SCAN, the best at each charge that the defect held. A relaxation stops, often at its first step in the second functional, once it is predicted to gain under 4 meV more in the first or 8 meV in the second, and that gain is counted. One that runs out of steps may have up to 50 meV left. The size correction (after Kumagai and Oba) uses a static permittivity of 9.1 to 9.7 by axis.", "Only the nearest neighbours are listed, so longer bonds may be left out.", "The remaining notes are on the crystal's structure and ground state.", "The gap in r²SCAN is typically 20 to 30% too narrow, by our tests."], "caution": "Some of these results are doubtful; see the notes after them.", "values": {"host_band_gap_eV": 3.94, "stable_charges": [1, 0, -1], "transition_levels": [{"charges": "+1/0", "above_valence_band_eV": 0.41, "below_conduction_band_eV": 3.54}, {"charges": "0/-1", "above_valence_band_eV": 2.25, "below_conduction_band_eV": 1.7}]}, "structure": {"cell": {"a": 4.574, "c": 8.815}, "sites": [["Mg", "2a", 0, 0, 0], ["Ga", "4d", 0, 0.5, 0.25], ["Ge", "2b", 0, 0, 0.5], ["N", "8i", 0.2319, 0.2319, 0.3742]], "relaxed_in": "r²SCAN", "starting_structure": "a calculated one from the Alexandria database"}, "ground_state": {"method": "r²SCAN", "program": "our DFT code", "energy_above_hull_meV_per_atom": 24, "magnetic_order": "none"}, "notes_on_the_results": {"notes": ["VASP then ran DD-RSH-CAM on three of the defect's structures and on the perfect cell, with the atoms held. Those are the states that were stable in r²SCAN or might become so, and the hybrid hasn't tested any other charge. The valence-band top is the perfect cell's highest level, moved by r²SCAN's step from its k-point to the true top, and the gap of 3.9 eV is DD-RSH-CAM's by our DFT code. DD-RSH-CAM's share of exact exchange falls from 100% at short range to 20% at long range, which is the inverse of the crystal's electronic permittivity, and is half way between at 0.3 Å.", "As the Fermi level rises through the gap, the defect's charge goes from +1 to 0, then −1. (+1/0) lies 0.41 eV above the valence-band top and 3.54 eV below the conduction-band bottom. (0/−1) lies 2.25 eV above the valence-band top and 1.70 eV below the conduction-band bottom.", "Counting from the valence-band top, the study from r²SCAN's energies, in HSE06's gap of 3.4 eV, has (+1/0) at 0.20 eV; (0/−1) at 1.81 eV. That puts (+1/0) 3.22 eV and (0/−1) 1.61 eV below HSE06's conduction-band bottom.", "At a charge of −1, it has 1 Ge at 1.87 Å, 2 Ga at 1.93 Å and 1 Mg at 2.07 Å, where N had 1 Ge at 1.87 Å, 2 Ga at 1.96 Å and 1 Mg at 2.06 Å. At a charge of 0, with one unpaired electron and 58% of the atoms' spin on one C, it has 1 Ge at 1.91 Å, 2 Ga at 1.97 Å and 1 Mg at 2.19 Å, where N had 1 Ge at 1.87 Å, 2 Ga at 1.96 Å and 1 Mg at 2.06 Å. At a charge of +1, it has 1 Ge at 1.92 Å, 2 Ga at 1.98 Å and 1 Mg at 2.36 Å, where N had 1 Ge at 1.87 Å, 2 Ga at 1.96 Å and 1 Mg at 2.06 Å.", "At a charge of +1, DD-RSH-CAM leaves a force of 0.9 eV/Å, net of any in the perfect cell, on an atom, so that state might gain up to some tenths of an eV by relaxing."]}, "run_times": {"this_property": ["Our DFT code, r²SCAN DFPT permittivity and Born charges with their ground state (8 atoms, 147 k-points, further k-points of its own for the field's response): 25 s on 4 vCPUs (AMD EPYC).", "Our DFT code, RPA@r²SCAN dielectric matrix at one q-point with its ground state (8 atoms, 9 k-points, 828 empty bands, 150 eV screening cutoff): 22 s on 4 vCPUs (AMD EPYC).", "Our DFT code, DD-RSH-CAM single point (8 atoms, 5×5×5 k-mesh): 19 s on 16 vCPUs (AMD EPYC).", "Our DFT code, DD-RSH-CAM's screened stand-in single point with band energies (8 atoms, 5×5×5 k-mesh, bands at 1 k-point): 36 s on 16 vCPUs (AMD EPYC).", "Our DFT code, r²SCAN single point (8 atoms, 5×5×5 k-mesh): 6 s on 4 vCPUs (AMD EPYC).", "Our DFT code, HSE06 single point with band energies (8 atoms, 5×5×5 k-mesh, bands at 1 k-point): 22 s on 16 vCPUs (AMD EPYC).", "Our DFT code, r²SCAN single point with band energies (8 atoms, 245 k-points, bands at 4 k-points): 7 s on 4 vCPUs (AMD EPYC).", "Our DFT code, r²SCAN DFPT Γ-point phonons, permittivity and Born charges with their ground state (8 atoms, 147 k-points, further k-points of its own for the field's response): 18 s on 16 vCPUs (AMD EPYC).", "pydefect, finite-size charge corrections, 10 runs: 2 to 3 s each on 4 vCPUs (AMD EPYC), summing to 27 s.", "Its runs, timed or not, include those on the perfect crystal, and the semilocal search for the defect's structures."]}}